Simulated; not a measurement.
{"formula": "Ca2AgGaF8", "space_group": "Cmmm", "property": "dielectric response", "method": {"name": "r²SCAN perturbation theory, at 0 K", "program": "dft", "known_error": "In our tests against measurements, in r²SCAN, electronic permittivities under 5, in transition metals' compounds, were typically 10% off (4 crystals), and static ones under 20 were 4% off (85, mostly measured at room temperature)."}, "notes": ["The indices and the reflectance, at normal incidence, hold well below the gap and above the vibrations, and the polarisability is by Clausius and Mossotti's relation. A single permittivity is a mean over directions, and the single index and the reflectance follow from the mean electronic permittivity. The principal indices are listed lowest first, and the birefringence is their spread.", "Tensors have x along a and y in the plane of a and b, and a Born tensor is that of the atom at its site's listed position, with a row for each direction of the field. An element's sites are numbered in the structure's order.", "The listed frequencies are harmonic, at Γ and transverse, with each degenerate set given once. Stability away from Γ wasn't calculated.", "The remaining notes are on the crystal's structure and ground state.", "r²SCAN puts Cu's and Ag's filled d levels too high, so such a compound's gap is typically 1 to 2 eV too narrow, and can close."], "caution": "Some of these results are doubtful; see the notes after them.", "structure": {"cell": {"a": 6.958, "b": 7.041, "c": 7.173}, "sites": [["Ag", "2a", 0, 0, 0], ["Ca", "4l", 0, 0.5, 0.2543], ["Ga", "2d", 0, 0, 0.5], ["F", "4g", 0.3158, 0, 0], ["F", "4h", 0.2787, 0, 0.5], ["F", "8n", 0, 0.1866, 0.3117]], "relaxed_in": "r²SCAN", "starting_structure": "a calculated one from the Alexandria database"}, "values": {"static_permittivity": 7.7, "electronic_permittivity": 2.22, "ionic_permittivity": 5.48, "refractive_index": 1.49, "principal_refractive_indices": [1.477, 1.483, 1.511], "birefringence": 0.034, "reflectance_below_the_gap": 0.039, "electronic_polarisability_Å3_per_formula_unit": 12.1, "static_permittivity_tensor": [[8.1, 0, 0], [0, 8.9, 0], [0, 0, 6.1]], "electronic_permittivity_tensor": [[2.2, 0, 0], [0, 2.18, 0], [0, 0, 2.28]], "born_charges_e": [{"site": "Ag", "mean": 1.23, "tensor": [[1.47, 0, 0], [0, 0.78, 0], [0, 0, 1.43]]}, {"site": "Ca", "mean": 2.41, "tensor": [[2.25, 0, 0], [0, 2.46, 0], [0, 0, 2.53]]}, {"site": "Ga", "mean": 3.05, "tensor": [[3.08, 0, 0], [0, 2.9, 0], [0, 0, 3.18]]}, {"site": "F1", "mean": -1.16, "tensor": [[-1.47, 0, 0], [0, -0.74, 0], [0, 0, -1.26]]}, {"site": "F2", "mean": -1.13, "tensor": [[-1.6, 0, 0], [0, -0.73, 0], [0, 0, -1.08]]}, {"site": "F3", "mean": -1.13, "tensor": [[-0.73, 0, 0], [0, -1.42, 0.2], [0, 0.23, -1.25]]}], "infrared_active_frequencies_cm-1": [38, 91, 91, 103, 157, 186, 210, 259, 271, 282, 295, 318, 365, 381, 416, 489, 526], "permittivity_that_each_adds": [1.0, 0.06, 0.77, 0.34, 0.46, 0.79, 0.36, 0.17, 0.04, 0.04, 0.21, 0.55, 0.09, 0.2, 0.17, 0.17, 0.08], "other_optical_frequencies_cm-1": [25, 68, 83, 123, 155, 163, 242, 270, 279, 295, 300, 319, 365, 401, 441, 559], "highest_polar_longitudinal_frequency_cm-1": 573}, "ground_state": {"method": "r²SCAN", "program": "dft", "energy_above_hull_meV_per_atom": 51, "magnetic_order": "none"}, "notes_on_the_results": {"notes": ["Of the 5.48 that the ions add to the mean permittivity, 1.00 comes from the vibration at 38 cm⁻¹ (kinetic energy 69% Ag and 21% F), 0.79 from that at 186 cm⁻¹ (46% Ca, 24% F, 20% Ag and 10% Ga) and 0.77 from that at 91 cm⁻¹ (49% F, 38% Ag and 10% Ga). The polar vibrations' mean frequency, weighted by what each adds and taken over inverse squares, is 78 cm⁻¹.", "The lowest optical vibration's kinetic energy is 100% F, and the highest one's 98% F.", "The lowest vibration at Γ, at 25 cm⁻¹, is too near zero to tell whether the crystal would distort.", "The structure's symmetry forbids piezoelectricity."]}, "run_times": {"this_property": ["r²SCAN DFPT Γ-point phonons, permittivity and Born charges with their ground state (12 atoms, 72 k-points, further k-points of its own for the field's response): 27 s on 16 vCPUs (Intel Xeon)."]}}